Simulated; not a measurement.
{"material": "amorphous Ge₂₈Se₆₂S₁₀", "family": "infrared chalcogenide glasses", "design": {"base": "Se", "second": "Ge", "second_percent": 28, "third": "S", "third_percent": 10, "fourth": null, "fourth_percent": 0}, "nominal_atomic_percent": {"Ge": 28.0, "S": 10.0, "Se": 62.0}, "method": "One cell of this glass, which learned potentials quenched from the melt and DFT then relaxed. One cell's values scatter about the glass's. The melts were cooled under a load, which was chosen to bring six trial glasses near their measured densities. So fast a quench leaves more disorder than a real glass has, and the composition may really crystallise or unmix. VASP then calculated the cells in r²SCAN+rVV10 at one k-point, without spin. A learned potential proposes how the ions follow a strain or a field, and directions in which it slides are pinned. That can leave one cell's modulus a fifth too high. The moduli are Voigt's averages, an upper bound. Neighbours are counted within 0.4 Å of the sum of their covalent radii but not across four-membered rings, and their means are over the atoms. The mean bond length averages each kind of bond's median. The formation energy is from the elements' crystals and molecules, with no correction. The electrons' responses are plain r²SCAN's. The spectrum is of independent electrons on a finer mesh, with the empty bands raised by HSE06's shift. Tauc's line is fitted where α is 100,000 to 400,000 per cm. The index is at 1550 nm, from that spectrum alone. The index leaves out the defects' absorption, below the Tauc gap or under 0.25 eV in r²SCAN. A nearly gapless cell's index can be a fifth from the others'.", "check_against_measurements": {"summary": "Against measurements on chalcogenide films and glasses, this method's mean error, and its root-mean-square error in a change, were: density 3% low and 4% (32 cases, and 1 with no value); Young's modulus 14% low and 20% (32 cases); index 7% high and 11% (18 cases); dielectric constant κ 4% high and 24% (8 cases, and 2 with no value); Tauc gap 22% low and 29% (27 cases). Over amorphous materials of all sorts, they were 1% high and 2% for 50 bond lengths, and 1% high and 13% for 53 coordination numbers. Between like materials the Tauc gap did no better than predicting no change. There were too few cases to judge dielectric constant κ. No formation energy or thermal conductivity was compared.", "properties": {"density": {"bar": "met", "least_change_taken_as_resolved": "10%"}, "Young's modulus": {"bar": "missed, with an error in a change of 20%, against a bar of 13% and 44% for predicting no change", "least_change_taken_as_resolved": "22%"}, "refractive index": {"bar": "missed, with an error in a change of 11%, against a bar of 3.5% and 22% for predicting no change", "least_change_taken_as_resolved": "13%"}, "mean bond length": {"bar": "missed, with an error in a change of 2.7% among films, against a bar of 2% and 22% for predicting no change", "least_change_taken_as_resolved": "4%"}, "mean coordination number": {"bar": "missed, with an error in a change of 13% (15% among films), against a bar of 10% and 69% for predicting no change", "least_change_taken_as_resolved": "17%"}}, "failed": {"Tauc gap, between like materials": "an error in a change of 29%, against a bar of 9% and 24% for predicting no change"}}, "atoms_in_the_cell": {"Ge": 28, "S": 10, "Se": 62}, "density_g_per_cm3": 4.062, "youngs_modulus_gpa": 13.584, "mean_coordination": 2.54, "mean_bond_length_angstrom": 2.354, "formation_energy_ev_per_atom": -0.197, "static_dielectric_constant": 7.638, "refractive_index": 2.398, "tauc_gap_ev": 2.035, "bulk_modulus_gpa": 10.514, "shear_modulus_gpa": 5.287, "electronic_dielectric_constant": 5.762, "hse06_gap_between_levels_at_gamma_ev": 2.258, "failures": [], "structure_from_the_learned_potential": {"cubic_cell_side_angstrom": 14.376, "positions_angstrom": {"Ge": [[7.676, 12.422, 9.867], [12.637, 13.687, 6.569], [9.834, 3.885, 8.519], [8.926, 8.125, 4.239], [3.69, 9.233, 12.797], [11.042, 13.403, 1.563], [4.632, 1.964, 12.922], [9.627, 2.237, 1.61], [12.088, 6.959, 14.011], [5.894, 12.011, 12.841], [5.619, 0.857, 6.122], [8.254, 6.432, 9.138], [12.52, 2.729, 6.234], [5.769, 9.922, 4.292], [13.841, 13.067, 0.594], [12.038, 1.236, 9.318], [1.899, 5.393, 7.932], [2.621, 3.775, 10.849], [2.506, 4.342, 5.146], [14.274, 7.555, 6.288], [11.538, 10.457, 14.133], [3.97, 12.742, 5.341], [12.753, 10.377, 7.221], [7.992, 0.467, 12.73], [9.455, 5.641, 1.599], [6.868, 9.134, 11.177], [13.876, 12.634, 9.598], [4.067, 9.06, 1.839]], "S": [[2.015, 3.306, 7.062], [10.983, 14.253, 7.932], [11.919, 11.776, 5.687], [0.186, 13.444, 7.63], [9.915, 11.784, 0.533], [13.413, 2.624, 8.262], [3.322, 5.5, 9.628], [4.581, 7.904, 14.356], [7.263, 10.254, 13.07], [3.771, 14.281, 6.976]], "Se": [[12.934, 0.871, 4.82], [9.635, 1.954, 13.612], [11.318, 8.445, 4.389], [3.947, 4.227, 12.748], [4.329, 3.446, 3.944], [13.45, 4.715, 5.253], [10.355, 2.489, 10.36], [1.571, 11.814, 10.444], [6.803, 13.604, 14.371], [10.198, 3.219, 6.28], [7.762, 12.808, 7.545], [13.195, 0.049, 11.004], [12.345, 7.986, 11.879], [3.74, 11.479, 13.62], [9.368, 0.188, 2.786], [11.817, 3.195, 1.908], [7.494, 4.221, 8.703], [2.54, 2.695, 1.092], [12.16, 8.705, 1.264], [0.652, 9.858, 7.125], [1.826, 12.503, 4.3], [1.508, 10.183, 4.079], [8.399, 7.711, 1.972], [6.581, 1.975, 11.583], [8.083, 10.256, 4.748], [7.978, 3.839, 2.163], [2.797, 6.555, 6.051], [7.468, 7.903, 7.418], [0.302, 3.708, 11.324], [4.569, 9.019, 10.619], [12.14, 11.013, 9.422], [5.717, 3.225, 5.817], [1.484, 0.992, 2.311], [7.594, 0.76, 7.42], [5.687, 13.898, 4.143], [4.67, 10.676, 6.256], [11.57, 8.302, 6.757], [10.598, 6.048, 9.09], [4.962, 7.779, 3.633], [14.098, 5.72, 0.051], [1.734, 9.469, 1.831], [4.653, 1.588, 0.885], [2.875, 0.633, 11.988], [9.288, 13.397, 11.32], [7.957, 6.424, 5.633], [10.505, 9.416, 12.292], [1.744, 13.623, 0.747], [1.368, 8.862, 12.602], [1.205, 9.495, 10.313], [13.528, 11.452, 13.279], [11.346, 5.275, 2.963], [10.107, 5.664, 13.711], [5.248, 11.078, 2.283], [5.496, 12.765, 10.644], [0.665, 4.12, 3.656], [0.482, 5.89, 12.226], [8.215, 10.123, 9.5], [7.669, 6.929, 11.39], [12.881, 12.335, 2.653], [3.134, 1.666, 9.888], [12.297, 0.433, 0.101], [14.248, 6.381, 8.497]]}}, "structure_relaxed_by_dft": {"cubic_cell_side_angstrom": 14.365, "positions_angstrom": {"Ge": [[7.727, 12.414, 9.794], [12.532, 13.647, 6.588], [10.016, 3.974, 8.69], [8.863, 8.053, 4.237], [3.687, 9.26, 12.691], [11.037, 13.363, 1.575], [4.604, 1.941, 12.951], [9.599, 2.193, 1.582], [12.081, 6.919, 14.019], [5.902, 12.025, 12.771], [5.67, 0.926, 6.124], [8.024, 6.31, 9.146], [12.686, 2.682, 6.257], [5.725, 9.944, 4.29], [13.872, 13.018, 0.662], [12.238, 1.257, 9.352], [1.844, 5.438, 7.972], [2.602, 3.782, 10.875], [2.59, 4.452, 5.147], [14.112, 7.487, 6.29], [11.538, 10.415, 14.133], [3.955, 12.833, 5.334], [12.611, 10.344, 7.224], [8.0, 0.452, 12.711], [9.412, 5.613, 1.544], [6.814, 9.168, 11.057], [13.868, 12.54, 9.578], [4.092, 9.152, 1.751]], "S": [[2.157, 3.383, 7.052], [10.991, 14.321, 8.055], [11.687, 11.763, 5.747], [0.131, 13.278, 7.562], [9.906, 11.759, 0.507], [13.734, 2.42, 8.194], [3.231, 5.586, 9.706], [4.62, 7.961, 14.27], [7.281, 10.265, 12.956], [3.827, 14.336, 7.011]], "Se": [[12.854, 0.811, 4.807], [9.708, 1.866, 13.586], [11.258, 8.372, 4.371], [3.944, 4.223, 12.769], [4.481, 3.642, 3.977], [13.49, 4.662, 5.189], [10.829, 2.726, 10.525], [1.593, 11.692, 10.331], [6.816, 13.569, 14.348], [10.416, 3.376, 6.445], [7.818, 12.818, 7.467], [13.334, 14.354, 11.017], [12.415, 7.951, 11.897], [3.733, 11.5, 13.539], [9.317, 0.139, 2.771], [11.785, 3.15, 1.884], [7.635, 3.986, 8.842], [2.514, 2.707, 1.116], [12.123, 8.66, 1.3], [0.511, 9.8, 7.038], [1.797, 12.573, 4.317], [1.532, 10.262, 4.02], [8.324, 7.672, 1.961], [6.595, 2.05, 11.683], [8.027, 10.147, 4.869], [7.922, 3.794, 2.05], [2.677, 6.684, 6.099], [6.947, 7.477, 7.342], [0.285, 3.635, 11.366], [4.52, 9.198, 10.479], [12.082, 10.969, 9.456], [5.84, 3.303, 5.855], [1.426, 1.025, 2.349], [7.731, 0.784, 7.307], [5.656, 13.997, 4.116], [4.643, 10.757, 6.242], [11.428, 8.266, 6.757], [10.398, 6.253, 9.231], [4.855, 7.835, 3.592], [14.084, 5.686, 0.127], [1.767, 9.648, 1.753], [4.626, 1.58, 0.933], [2.877, 0.624, 11.938], [9.318, 13.478, 11.216], [7.904, 6.277, 5.572], [10.541, 9.364, 12.269], [1.783, 13.611, 0.828], [1.38, 8.801, 12.529], [1.157, 9.384, 10.247], [13.562, 11.397, 13.327], [11.273, 5.231, 2.946], [10.075, 5.675, 13.649], [5.323, 11.131, 2.266], [5.556, 12.846, 10.579], [0.783, 4.112, 3.625], [0.463, 5.819, 12.274], [8.184, 10.092, 9.366], [7.287, 6.865, 11.33], [12.853, 12.252, 2.687], [3.163, 1.704, 9.861], [12.356, 0.419, 0.169], [14.112, 6.307, 8.52]]}}, "run_times": ["melt and quench on a learned NEP in LAMMPS, and an anneal on PET-MAD-S 1.6, 6 runs (100 atoms): 1,118 to 1,173 s each on 4 vCPUs (AMD EPYC).", "r²SCAN+rVV10 relaxation in VASP, 6 runs (100 atoms): 340 to 1,731 s each on 16 vCPUs (AMD EPYC, Intel Xeon).", "r²SCAN response to a field in VASP, 4 runs (100 atoms): 1,503 to 2,465 s each on 16 vCPUs (AMD EPYC).", "r²SCAN+rVV10 force constants in VASP, 4 runs (100 atoms): 532 to 668 s each on 16 vCPUs (AMD EPYC).", "r²SCAN+rVV10 elastic constants in VASP, 6 runs (100 atoms): 816 to 2,507 s each on 16 vCPUs (AMD EPYC, Intel Xeon).", "HSE06 levels in VASP, 4 runs (100 atoms): 161 to 336 s each on 16 vCPUs (AMD EPYC).", "r²SCAN optical spectrum in VASP, 4 runs (100 atoms): 415 to 795 s each on 16 vCPUs (AMD EPYC, Intel Xeon)."]}